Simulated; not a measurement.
{"formula": "Sc3InCN", "space_group": "P-3m1", "property": "orbital make-up of the electronic states", "method": {"name": "r²SCAN, with Löwdin's projections of the states", "program": "our DFT code", "known_error": "In our tests on 61 crystals, our DFT code and VASP agreed within 0.05 eV on a centre and 1 point on a share nine times in ten, but another choice of orbitals often changes a share by 10 to 60% of itself, and typically moves a centre by 0.1 eV, or by 0.3 for an early metal's d and 0.7 for a metal's p."}, "notes": ["Our DFT code projects the states on free atoms' orbitals, made orthogonal by Löwdin's method, and our own script averages over energy, so counts and shares are approximate.", "A shell's centre is the mean energy of the middle 80% of its filled states, over all its element's atoms, and its marks are the means around their 10% and 90% points. Its count includes its share of the bonds, so a formally empty shell has one too.", "What a shell has below the lowest energy that is counted, as in the 2s bands of N, O and F, is left out, so its count can be short.", "Energies are from the Fermi level, and states are counted down to −12 eV, or −17 for In 5s. A shell may have gaps between its marks, so its centre is a mean and needn't be a level. Weight in a distant band can pull a mark far out, and the centre too.", "Densities of states are of both spins, and are converged to about 5%, except beside narrow peaks and in dips. Those at the Fermi level are averaged over about 0.1 eV, so beside a steep edge they take in its tail.", "The rest of the states lies in shells that aren't named, such as most elements' outer s, or in no orbital, as between the atoms. Most metals' empty p shells aren't projected on, so their neighbours' counts and shares take in part of that weight.", "The d shell of Sc is wide enough to take in part of the neighbours' states, so its weight in the filled states and at the Fermi level can be too high.", "These states are calculated without spin–orbit coupling, which would split In 5p."], "caution": "The crystal's structure or ground state is in some doubt; see the notes after the results.", "structure": {"cell": {"a": 3.277, "c": 20.619}, "sites": [["Sc", "1a", 0, 0, 0], ["Sc", "1b", 0, 0, 0.5], ["Sc", "2d", "1/3", "2/3", 0.1199], ["Sc", "2d", "1/3", "2/3", 0.3754], ["In", "2c", 0, 0, 0.244], ["C", "2d", "1/3", "2/3", 0.57], ["N", "2d", "1/3", "2/3", 0.9357]], "relaxed_in": "r²SCAN", "starting_structure": "a calculated one from the Open Quantum Materials Database"}, "values": {"filled_shells": {"Sc 3d": {"electrons_per_atom": 1.6, "centre_eV": -2.15, "lower_mark_eV": -6.0, "upper_mark_eV": -0.3}, "In 5s": {"electrons_per_atom": 1.2, "centre_eV": -4.97, "lower_mark_eV": -7.7, "upper_mark_eV": -1.7}, "In 5p": {"electrons_per_atom": 2.3, "centre_eV": -2.09, "lower_mark_eV": -6.1, "upper_mark_eV": -0.2}, "C 2p": {"electrons_per_atom": 3.4, "centre_eV": -1.33, "lower_mark_eV": -2.7, "upper_mark_eV": -0.4}, "N 2p": {"electrons_per_atom": 4.3, "centre_eV": -3.97, "lower_mark_eV": -5.2, "upper_mark_eV": -3.2}}, "states_at_the_fermi_level_per_eV_per_atom": 0.47, "mean_states_per_eV_per_atom_in_ranges_from_the_fermi_level": {"−1.5 to 0 eV": 0.67, "−0.3 to 0 eV": 0.66, "0 to 0.3 eV": 0.38, "0 to 1.5 eV": 0.3}, "shares_at_the_fermi_level_percent": {"Sc 3d": 49, "In 5p": 21, "C 2p": 21, "In 5s": 4, "N 2p": 1, "the rest": 4}, "states_at_the_fermi_level_per_eV_per_atom_of_its_element": {"Sc 3d": 0.46, "In 5s": 0.11, "In 5p": 0.59, "C 2p": 0.58, "N 2p": 0.031}}, "ground_state": {"method": "r²SCAN", "program": "our DFT code", "energy_above_hull_meV_per_atom": 83, "magnetic_order": "ferromagnetic"}, "notes_on_the_results": {"notes": ["Within 1.5 eV of the Fermi level the density of states, per eV and atom and averaged over about 0.1 eV, is highest (0.88) at −1.05 eV. It stays above half of that from −1.28 to +0.08 eV. Within 1.5 eV of the Fermi level it is lowest (0.17) at +0.75 eV.", "The remaining notes are on the crystal's structure and ground state.", "DFT often gives a metal weak moments that the real one lacks, so this one's may not be real."]}, "run_times": {"this_property": ["Our DFT code, r²SCAN single point with density of states (12 atoms, 432 k-points, 2,116-point k-mesh for the density of states, spin-polarised): 44 s on 16 vCPUs (AMD EPYC)."]}}